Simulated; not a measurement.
{"formula": "CoV2Te6", "space_group": "C2/m", "property": "electric field gradients and quadrupole couplings", "method": {"name": "r²SCAN+rVV10", "program": "dft", "known_error": "In our tests on 74 crystals, none a known magnet or with a U, 83 quadrupole couplings lay typically 10% from the measured ones, but small ones can be far off, and in four salts with nearly degenerate d orbitals Fe's Mössbauer splittings were mostly 1.6 to 3 times too large."}, "notes": ["The gradients are for atoms at rest. Vzz is the tensor's principal value of largest size. A coupling is the size of eQVzz/h, for the isotope's tabulated quadrupole moment Q (Stone, IAEA, INDC(NDS)-0833, 2021). A site's number counts its element's sites in the structure's order.", "Spin–orbit coupling is left out, which can move the gradients at and beside Te. In our tests it moved some heavy elements' by next to nothing, and Bi's in Bi₂Se₃ by over half.", "The gradients are those of the magnetic state, whose order, uneven filling of the orbitals or slight distortion can give a site a gradient or an asymmetry that the structure's symmetry forbids. Where it makes a site's atoms differ, the largest is given. An NQR line leaves out the hyperfine field of that order, which would split it.", "The remaining notes are on the crystal's structure and ground state.", "r²SCAN+rVV10 can give a metal moments that are too large, or that the real one lacks, and can choose the wrong order."], "caution": "Some of these results are doubtful; see the notes after them.", "values": {"sites": {"Co": {"Vzz_1e21_V_per_m2": -1.75, "asymmetry": 0.47, "isotope": "59Co", "quadrupole_coupling_size_MHz": 17.8, "highest_NQR_line_MHz": 3.72}, "V": {"Vzz_1e21_V_per_m2": 3.78, "asymmetry": 0.33, "Vzz_axis": "along b", "isotope": "51V", "quadrupole_coupling_size_MHz": 4.76, "highest_NQR_line_MHz": 1.01}, "Te1": {"Vzz_1e21_V_per_m2": -16.3, "asymmetry": 0.0}, "Te2": {"Vzz_1e21_V_per_m2": -9.76, "asymmetry": 0.43}, "Te3": {"Vzz_1e21_V_per_m2": -13.0, "asymmetry": 0.85}}}, "structure": {"cell": {"a": 14.262, "b": 3.629, "c": 8.95, "beta": 103.89}, "sites": [["Co", "2a", 0, 0, 0], ["V", "4i", 0.3151, 0, 0.6413], ["Te", "4i", 0.0375, 0, 0.2924], ["Te", "4i", 0.3216, 0, 0.3462], ["Te", "4i", 0.3709, 0, 0.9587]], "relaxed_in": "r²SCAN+rVV10", "starting_structure": "a calculated one from the Open Quantum Materials Database"}, "ground_state": {"method": "r²SCAN+rVV10", "program": "dft", "energy_above_hull_meV_per_atom": 86, "magnetic_order": "antiferromagnetic", "kind_of_order_is_decided_in_this_method": false}, "notes_on_the_results": {"notes": ["By Löwdin's projections, V's d orbitals hold 3.90 electrons, and dxy + dx²−y² − (dxz + dyz)/2 − dz² is +0.17, with z along the axis of Vzz. These counts move charge from anions to cations, so they compare only between sites with like neighbours, and to about 0.03 electron. A positive imbalance makes Vzz more positive, but uneven p orbitals, which aren't counted, often outweigh it.", "At Co, Te1, Te2 and Te3, a coarser mesh of k-points may change the gradient by up to a quarter, or by 0.04 × 10²¹ V/m² where it is small.", "Where the asymmetry is near 1, Vzz's sign and axis say little.", "The remaining notes are on the crystal's structure and ground state.", "The crystal's relaxation moved far from the starting structure.", "The magnetic order is undecided, since the lowest states are too close to rank with confidence."]}, "run_times": {"this_property": ["r²SCAN+rVV10 single point with electric field gradients, 2 runs (18 atoms, spin-polarised): 72 s (432 k-points) and 85 s (216 k-points) on 16 vCPUs.", "r²SCAN+rVV10 single point (18 atoms, 216 k-points, spin-polarised): 2.2 min on 16 vCPUs (Intel Xeon).", "Together these used 77 vCPU-minutes."]}}